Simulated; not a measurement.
{"formula": "AgAuHF6", "space_group": "P1", "property": "barrier to an ion's migration", "of": {"ion": "Ag", "charge": 2, "mechanism": "vacancy", "path": "the easiest"}, "method": {"name": "a search for hops in the learned potential PET-OMat, which gave no path to be calculated in r²SCAN", "program": "UPET 0.3.1 and ASE 3.30", "known_error": "For doubly charged ions in magnets we have compared only two barriers with measurements, and r²SCAN+U was within the measured range for Co in CoO, and 0.4 eV above it for Ni in NiO, where half of that came from a saddle that ended in a higher electronic state."}, "notes": ["Within one search, any second potential only recalculates the energies, with no atom moved, and its figures aren't given here.", "The values leave out spin–orbit coupling.", "The remaining notes are on the crystal's structure and ground state.", "r²SCAN can choose the wrong magnetic order, or give one to a crystal that really has none."], "caution": "The crystal's structure or ground state is in some doubt; see the notes after the results.", "values": {"barrier_eV": null}, "structure": {"cell": {"a": 4.77, "b": 4.752, "c": 5.865, "alpha": 107.53, "beta": 97.26, "gamma": 92.25}, "sites": [["Ag", "1a", 0, 0, 0], ["Au", "1a", 0.5273, 0.685, 0.3409], ["H", "1a", 0.4696, 0.1791, 0.8259], ["F", "1a", 0.2951, 0.6951, 0.0422], ["F", "1a", 0.2633, 0.3778, 0.3556], ["F", "1a", 0.275, 0.0807, 0.743], ["F", "1a", 0.7228, 0.2953, 0.9441], ["F", "1a", 0.7975, 0.9891, 0.316], ["F", "1a", 0.7531, 0.6682, 0.6301]], "relaxed_in": "r²SCAN", "starting_structure": "a calculated one from the Alexandria database"}, "ground_state": {"method": "r²SCAN", "program": "dft", "energy_above_hull_meV_per_atom": 35, "magnetic_order": "antiferromagnetic"}, "notes_on_the_results": {"notes": ["No barrier is given, since in the learned potential PET-OMat the atoms round the vacancy rearrange too far for it to be followed from site to site, which can be a sign that the crystal itself is unstable. That rests on structures that the potential relaxed and DFT didn't.", "The remaining notes are on the crystal's structure and ground state.", "Without a U, the gap in r²SCAN of a compound with moments on an open d shell can be several times too narrow."]}, "run_times": {"this_property": ["The learned potential PET-OMat, relaxations and nudged elastic bands for a vacancy's hops, unfinished (71 atoms): 3.7 h on 16 vCPUs (AMD EPYC)."]}}